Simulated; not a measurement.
{"material": "amorphous SiO₂/largely crystalline HfO₂ with an oxide layer of 50% Dy and 50% Nb", "family": "dipole layers between amorphous silica and largely crystalline hafnia", "design": {"dopant": "Dy", "codopant": "Nb", "share": 50}, "added_cations_1e14_per_cm2": {"Dy": 3.63, "Nb": 3.63}, "method": "Learned potentials made this structure. NEP89 quenched the two films, and PET-MAD relaxed them, and then, with every mass set to 25 u, melted the middle of the stack at 5000 K, held it at 3200 K for 4.5 ps, cooled it to 1400 K in 9 ps and then to 100 K, and relaxed it. r²SCAN in our DFT code at 500 eV (PAW, Γ point, dipole correction) then relaxed it for up to 12 steps, towards 0.12 eV/Å. Atoms tagged 0 stayed where the potentials put them, and those tagged 2 moved as one body. The undoped stacks' and crystalline oxides' values were calculated beforehand in our DFT code, with the same PAW files. A threshold shift is the vacuum step of a blank, which is the same stack with a layer of HfO₂, less this stack's. The learned potential is poor for open 4f shells, so it melted Y in place of Dy, and only the DFT relaxation tells the two apart. There Dy is trivalent, with its 4f electrons held in the core, so their levels are left out of the gap.", "check_against_measurements": "This method missed its check: for six elements, differences between mean shifts were 0.32 V off, where 0.25 was allowed and predicting no change gives 0.44. That supports a large change's direction, and not its size. The other quantities are unchecked. Measured with Dy alone, in other stacks: about −0.25 V from a 1 nm cap, of which an unknown share reached the interface (Van Elshocht et al., Journal of Vacuum Science and Technology B 27, 209, 2009). No measured shift was compared for Nb.", "limits": "There is no silicon channel, gate metal or fixed charge, and the layer was put at the interface by hand. The potentials have no explicit long-range electrostatics. PET-MAD's energies favour large dipoles more than r²SCAN's do, so it probably exaggerates differences between layers. The slab's free faces can set its gap. The melt's height is fixed by an assumed volume for each oxide, which the added thickness mostly repeats.", "note": "This is one small glass. Its step scatters from glass to glass by 0.6 to 1.2 V, depending on the layer, so only the mean of many is a prediction. A state's shares are as our DFT code divides it among the atoms, and another division would give other shares.", "caution": "Some of these results are doubtful; see the notes after them.", "zero_of_the_shifts": "The blank only adds HfO₂ to HfO₂, which should shift nothing, yet its vacuum step lies 0.26 ± 0.05 V from that of the stack with no layer, for an unknown cause. So the zero of these shifts is unsure by about that much, and those from the blank were mostly more negative than the measured ones.", "threshold_shift_of_all_cells_V": {"mean": -0.308, "standard_error": 0.074, "cells": 126, "mean_from_the_stack_with_no_layer": -0.041}, "r2SCAN": {"vacuum_step_hafnia_less_silica_eV": -1.135, "slab_gap_eV": 3.171, "highest_filled_state_shares": {"O": 0.96, "Si": 0.0, "Hf": 0.01, "Nb": 0.02, "Dy": 0.01}, "lowest_empty_state_shares": {"O": 0.33, "Si": 0.0, "Hf": 0.04, "Nb": 0.59, "Dy": 0.04}, "threshold_shift_V": -0.26, "largest_force_left_eV_per_angstrom": 0.079, "dopants": {"Dy": {"effective_coordination_number": 4.69, "oxygen_bond_angstrom": 2.228, "share_of_its_oxygens_on_Si": 0.29, "share_of_its_oxygens_on_Hf": 0.41}, "Nb": {"effective_coordination_number": 4.82, "oxygen_bond_angstrom": 1.94, "share_of_its_oxygens_on_Si": 0.11, "share_of_its_oxygens_on_Hf": 0.58}}, "Si_O_Si_bridges": 45, "oxygens_on_one_Si": 6, "O_O_bonds": 0}, "structure_from_the_learned_potentials": {"cell_angstrom": [10.5, 10.5, 30.0], "elements": "O O Si O Si O O O O O Si Si O O O O O O O Si O O Si O O O O O Si O O O O Si O Si O Si O O Si O O O Si O O O Si O Si Si Si Si Si O O O O O O O O O Si Si Si Si O Si O Si O O O Hf O O O O O O O Hf Hf O O O O O Hf Hf O O O O O O Hf Hf O O Hf O Hf O O Hf Hf O Hf Hf O O Hf O Hf O O Hf O O O O O O Hf O Hf O O Hf O O O Hf O Hf Hf O O Hf Hf O Nb Dy O Dy O Nb O O O O O O Nb O Dy O O O O O Dy O O Nb", "tags": "111011001000011111000100110010101011101010011011010000000011000001111111212212121112222111212211112111111221122112221222212122221122111211222112111111111111111111111111", "positions_angstrom": [[2.36, 3.638, 12.279], [0.062, 4.862, 10.093], [1.282, 0.745, 9.524], [2.556, 7.418, 8.97], [1.34, 3.352, 13.533], [5.78, 6.601, 14.554], [2.048, 0.667, 8.143], [3.734, 3.728, 6.209], [10.319, 1.362, 9.172], [0.396, 8.59, 7.925], [4.088, 7.032, 8.619], [5.14, 9.681, 7.09], [4.251, 5.845, 7.532], [0.606, 0.702, 16.816], [8.356, 5.879, 14.275], [8.777, 3.816, 12.73], [0.195, 7.415, 10.197], [2.01, 6.302, 11.674], [7.866, 5.01, 7.82], [4.957, 4.532, 6.893], [5.914, 10.472, 8.292], [8.23, 10.451, 9.55], [1.022, 4.642, 8.783], [4.654, 8.32, 7.829], [8.552, 1.398, 13.863], [6.311, 8.956, 10.459], [7.579, 8.41, 8.121], [7.849, 2.363, 8.559], [9.175, 2.243, 12.677], [9.134, 9.117, 6.048], [0.318, 2.214, 12.993], [1.551, 3.405, 7.871], [6.761, 4.224, 10.229], [1.189, 8.236, 9.273], [3.217, 6.444, 13.981], [0.496, 6.133, 11.099], [0.27, 6.045, 16.981], [7.139, 3.821, 8.639], [4.552, 5.272, 11.885], [9.204, 5.132, 5.677], [2.778, 3.258, 10.716], [6.347, 9.361, 6.015], [3.873, 10.435, 6.417], [2.424, 4.515, 9.725], [3.484, 6.414, 12.376], [7.524, 7.031, 5.934], [6.83, 7.109, 12.213], [2.029, 1.842, 10.449], [2.306, 0.413, 6.559], [5.996, 3.341, 12.68], [7.704, 5.474, 6.271], [7.001, 9.549, 9.115], [0.225, 5.644, 6.065], [2.143, 3.384, 6.329], [7.676, 8.526, 6.495], [5.615, 3.677, 8.11], [6.231, 4.824, 5.865], [2.024, 1.841, 5.826], [5.12, 6.771, 9.852], [8.768, 1.853, 11.169], [0.423, 7.21, 5.609], [0.58, 5.734, 7.658], [1.295, 9.807, 5.893], [1.266, 4.502, 5.5], [0.193, 8.676, 6.333], [5.676, 7.643, 11.155], [9.45, 5.095, 13.373], [8.772, 1.449, 9.615], [9.935, 6.169, 12.287], [7.169, 7.064, 13.84], [4.37, 3.037, 10.648], [5.527, 4.005, 11.318], [9.108, 6.77, 22.665], [0.349, 10.481, 20.98], [7.358, 9.523, 24.439], [5.611, 8.234, 24.059], [3.931, 2.89, 20.347], [2.113, 4.25, 22.476], [3.778, 0.17, 20.748], [3.862, 1.84, 24.498], [5.528, 5.376, 18.847], [0.454, 2.822, 20.232], [7.241, 5.423, 20.827], [9.115, 2.991, 24.064], [0.36, 0.406, 22.965], [5.616, 4.242, 22.479], [0.364, 1.84, 24.492], [5.41, 8.779, 15.951], [2.119, 5.501, 18.824], [4.772, 4.195, 16.099], [9.109, 8.235, 24.058], [9.208, 9.336, 20.309], [3.856, 9.524, 24.433], [7.36, 7.082, 24.486], [8.992, 2.674, 18.66], [9.331, 0.305, 18.938], [2.228, 2.853, 18.427], [5.55, 0.301, 18.879], [7.36, 5.651, 22.959], [7.462, 1.353, 19.081], [7.408, 8.198, 20.56], [5.602, 7.918, 18.82], [5.607, 9.292, 20.354], [7.365, 0.152, 20.76], [2.002, 9.345, 20.395], [3.857, 7.084, 24.485], [3.86, 4.28, 24.431], [2.163, 4.075, 20.309], [9.149, 3.896, 20.39], [0.356, 9.525, 24.43], [3.859, 5.653, 22.959], [3.877, 6.782, 19.078], [7.36, 2.845, 20.607], [7.364, 1.838, 24.5], [3.861, 0.406, 22.971], [0.362, 4.281, 24.427], [0.188, 6.502, 18.96], [5.614, 9.493, 22.481], [2.111, 6.773, 22.661], [5.615, 2.988, 24.066], [2.113, 1.52, 22.677], [9.028, 5.365, 19.072], [5.61, 6.766, 22.669], [3.849, 5.426, 20.774], [2.108, 9.496, 22.475], [9.113, 4.245, 22.476], [2.113, 2.992, 24.061], [5.613, 1.517, 22.684], [3.647, 1.313, 19.019], [2.303, 8.328, 18.457], [9.111, 1.521, 22.68], [7.362, 0.403, 22.972], [2.349, 3.167, 14.777], [1.819, 0.335, 18.957], [0.382, 8.061, 20.293], [2.109, 8.236, 24.055], [0.137, 3.082, 16.927], [5.664, 4.006, 20.366], [0.359, 5.655, 22.954], [7.365, 4.279, 24.434], [9.104, 9.496, 22.479], [7.315, 6.703, 19.169], [5.502, 0.142, 16.514], [0.361, 7.085, 24.481], [6.33, 4.354, 17.045], [9.024, 7.334, 16.224], [7.391, 0.721, 17.06], [1.783, 4.479, 16.645], [7.893, 8.27, 14.591], [4.204, 7.441, 15.402], [4.281, 7.822, 12.01], [8.99, 7.842, 18.529], [0.258, 8.716, 16.508], [6.032, 2.932, 18.434], [3.609, 0.484, 17.157], [3.752, 6.532, 16.916], [1.76, 9.565, 16.983], [2.792, 8.837, 15.575], [8.903, 1.74, 15.882], [0.349, 4.584, 14.113], [7.27, 6.082, 17.12], [7.535, 3.455, 16.05], [0.415, 5.321, 20.781], [3.788, 8.154, 20.567], [4.612, 3.024, 14.241], [5.316, 1.24, 14.986], [1.362, 9.696, 10.05], [0.335, 1.863, 18.378]]}, "structure_after_r2SCAN": {"cell_angstrom": [10.5, 10.5, 30.0], "elements": "O O Si O Si O O O O O Si Si O O O O O O O Si O O Si O O O O O Si O O O O Si O Si O Si O O Si O O O Si O O O Si O Si Si Si Si Si O O O O O O O O O Si Si Si Si O Si O Si O O O Hf O O O O O O O Hf Hf O O O O O Hf Hf O O O O O O Hf Hf O O Hf O Hf O O Hf Hf O Hf Hf O O Hf O Hf O O Hf O O O O O O Hf O Hf O O Hf O O O Hf O Hf Hf O O Hf Hf O Nb Dy O Dy O Nb O O O O O O Nb O Dy O O O O O Dy O O Nb", "tags": "111011001000011111000100110010101011101010011011010000000011000001111111212212121112222111212211112111111221122112221222212122221122111211222112111111111111111111111111", "positions_angstrom": [[2.373, 3.544, 12.291], [0.024, 4.835, 10.061], [1.266, 0.725, 9.514], [2.556, 7.418, 8.97], [1.25, 3.26, 13.465], [5.635, 6.384, 14.462], [2.048, 0.667, 8.143], [3.734, 3.728, 6.209], [10.309, 1.339, 9.154], [0.396, 8.59, 7.925], [4.088, 7.032, 8.619], [5.14, 9.681, 7.09], [4.251, 5.845, 7.532], [0.32, 0.34, 16.7], [8.265, 5.826, 14.226], [8.663, 3.747, 12.78], [0.166, 7.407, 10.173], [1.945, 6.25, 11.609], [7.866, 5.01, 7.82], [4.957, 4.532, 6.893], [5.914, 10.472, 8.292], [8.236, 10.434, 9.55], [1.022, 4.642, 8.783], [4.654, 8.32, 7.829], [8.475, 1.23, 13.721], [6.283, 8.948, 10.449], [7.579, 8.41, 8.121], [7.849, 2.363, 8.559], [9.079, 2.188, 12.621], [9.134, 9.117, 6.048], [0.225, 2.176, 12.856], [1.551, 3.405, 7.871], [6.747, 4.202, 10.228], [1.189, 8.236, 9.273], [3.102, 6.24, 13.865], [0.425, 6.111, 11.065], [-0.066, 5.707, 16.907], [7.139, 3.821, 8.639], [4.497, 5.209, 11.765], [9.204, 5.132, 5.677], [2.769, 3.217, 10.697], [6.347, 9.361, 6.015], [3.873, 10.435, 6.417], [2.405, 4.493, 9.741], [3.431, 6.326, 12.28], [7.524, 7.031, 5.934], [6.763, 7.066, 12.188], [2.0, 1.815, 10.449], [2.306, 0.413, 6.559], [5.911, 3.263, 12.655], [7.704, 5.474, 6.271], [7.001, 9.549, 9.115], [0.225, 5.644, 6.065], [2.143, 3.384, 6.329], [7.676, 8.526, 6.495], [5.615, 3.677, 8.11], [6.231, 4.824, 5.865], [2.024, 1.841, 5.826], [5.13, 6.755, 9.824], [8.686, 1.902, 11.099], [0.423, 7.21, 5.609], [0.58, 5.734, 7.658], [1.295, 9.807, 5.893], [1.266, 4.502, 5.5], [0.193, 8.676, 6.333], [5.637, 7.628, 11.132], [9.374, 5.036, 13.348], [8.76, 1.437, 9.58], [9.854, 6.098, 12.245], [7.008, 6.964, 13.819], [4.352, 2.962, 10.597], [5.496, 3.94, 11.285], [8.784, 6.272, 22.547], [0.034, 10.027, 20.849], [7.034, 9.024, 24.32], [5.287, 7.735, 23.941], [3.628, 2.435, 20.231], [1.788, 3.752, 22.357], [3.466, -0.293, 20.626], [3.538, 1.342, 24.379], [5.236, 4.947, 18.734], [0.141, 2.376, 20.127], [6.929, 4.941, 20.717], [8.79, 2.493, 23.945], [0.036, -0.092, 22.846], [5.292, 3.743, 22.36], [0.04, 1.342, 24.374], [5.151, 8.449, 15.96], [1.788, 5.079, 18.723], [4.664, 3.886, 15.866], [8.785, 7.736, 23.939], [8.885, 8.895, 20.192], [3.531, 9.026, 24.315], [7.035, 6.584, 24.367], [8.698, 2.242, 18.533], [9.005, -0.142, 18.811], [1.92, 2.438, 18.333], [5.241, -0.114, 18.751], [7.036, 5.153, 22.841], [7.165, 0.907, 18.947], [7.075, 7.74, 20.49], [5.288, 7.485, 18.729], [5.287, 8.852, 20.236], [7.049, -0.314, 20.629], [1.692, 8.897, 20.278], [3.533, 6.586, 24.367], [3.536, 3.781, 24.313], [1.854, 3.627, 20.197], [8.824, 3.436, 20.274], [0.031, 9.027, 24.311], [3.534, 5.155, 22.841], [3.572, 6.341, 18.973], [7.045, 2.372, 20.48], [7.04, 1.34, 24.382], [3.536, -0.092, 22.853], [0.038, 3.782, 24.308], [-0.136, 6.062, 18.895], [5.29, 8.994, 22.362], [1.786, 6.274, 22.543], [5.29, 2.49, 23.947], [1.789, 1.022, 22.559], [8.702, 4.923, 18.97], [5.286, 6.268, 22.55], [3.532, 4.956, 20.651], [1.783, 8.998, 22.357], [8.788, 3.747, 22.357], [1.789, 2.494, 23.943], [5.289, 1.019, 22.566], [3.342, 0.878, 18.915], [2.046, 7.93, 18.346], [8.786, 1.022, 22.561], [7.037, -0.095, 22.854], [2.168, 2.94, 14.741], [1.519, -0.1, 18.829], [0.087, 7.613, 20.191], [1.785, 7.738, 23.936], [-0.151, 2.73, 16.824], [5.356, 3.546, 20.232], [0.035, 5.157, 22.835], [7.04, 3.78, 24.315], [8.78, 8.997, 22.36], [6.994, 6.27, 19.103], [5.207, -0.155, 16.36], [0.036, 6.586, 24.363], [6.134, 3.984, 16.926], [8.731, 7.075, 16.225], [7.092, 0.38, 16.91], [1.453, 4.168, 16.558], [7.641, 8.168, 14.645], [4.011, 7.081, 15.373], [4.216, 7.753, 11.966], [8.677, 7.438, 18.496], [0.003, 8.364, 16.438], [5.756, 2.533, 18.285], [3.305, 0.155, 17.018], [3.468, 6.086, 16.824], [1.517, 9.197, 16.892], [2.565, 8.444, 15.523], [8.668, 1.375, 15.785], [0.294, 4.515, 14.057], [6.989, 5.738, 17.038], [7.395, 3.128, 15.967], [0.093, 4.851, 20.671], [3.471, 7.692, 20.472], [4.411, 2.721, 14.06], [5.036, 0.89, 14.789], [1.359, 9.685, 10.058], [0.049, 1.47, 18.256]]}, "notes_on_the_results": {"known_limit": "Where our DFT code holds a lanthanide's 4f shell in the core, it uses pslibrary's PAW files with an added f projector. That projector was set by agreement with VASP, so a repeat in VASP isn't wholly independent. "}, "run_times": ["melt and quench of 2 cells with the learned potential PET-MAD, 64 runs (168 atoms): 1,987 to 5,715 s each on 4 vCPUs (AMD EPYC, Intel Xeon).", "r²SCAN relaxation in our DFT code, 127 runs (168 atoms): 121 to 622 s each on 16 vCPUs (AMD EPYC, Intel Xeon).", "HSE06 single point in our DFT code, 4 runs (168 atoms): 424 to 1,151 s each on 16 vCPUs (AMD EPYC, Intel Xeon)."]}